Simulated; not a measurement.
{"formula": "Ra2YbAmO6", "space_group": "Fm-3m", "property": "relaxed structure and formation energy", "method": {"name": "r²SCAN", "program": "dft", "known_error": "On compounds of Pa to Cm in our tests, with or without rVV10, it missed over 50 measured formation enthalpies by 0.07 to 0.08 eV per atom and 147 volumes by 2.2% on average."}, "notes": ["DFT took every step of the relaxation. No distortion of lower symmetry was looked for, except any that an order of spins or orbitals brings, so the crystal may be unstable against one.", "The hull is built from a list of measured and predicted phases of these elements, in the same method. Most of those were relaxed by a learned potential and then loosely by DFT, which in a few left the potential's cell as it was.", "In our tests the cohesive energies of Th to Cm missed by up to 1 eV per atom.", "The density takes Am's mass number as 243.", "Nearly all the compounds of Am and Ra from which the hull is built are copies of like elements' compounds, so a missing competing phase is likelier than usual.", "r²SCAN binds trivalent Yb too weakly, by about 0.6 eV for each Yb atom beyond its usual error, and divalent YbCl₂ by 0.4, in our tests against measurement. It also puts Yb's filled 4f levels too high, which narrows the gap of a compound of divalent Yb or closes it.", "A partly filled 5f shell has several states in r²SCAN, and a calculation can end in one that is up to 0.1 eV per atom above the lowest, with another gap and another ranking of the magnetic orders. In our tests against measurement, r²SCAN bound trivalent americium too weakly, by about 0.8 eV for each Am atom, and tetravalent by 0.4. So it can make americium divalent where it really isn't.", "The moments on americium are the spins alone, without the orbital moment. In trivalent americium, the usual kind, the orbital moment cancels the spin, so americium may really have no moment.", "Radium and americium have no stable isotopes, so this crystal is radioactive.", "r²SCAN can choose the wrong magnetic order, or give one to a crystal that really has none."], "caution": "Some of these results are doubtful; see the notes after them.", "structure": {"cell": {"a": 8.692}, "sites": [["Ra", "8c", 0.25, 0.25, 0.25], ["Yb", "4a", 0, 0, 0], ["Am", "4b", 0.5, 0.5, 0.5], ["O", "24e", 0.2544, 0, 0]], "relaxed_in": "r²SCAN", "before_relaxation": {"source": "a guess, made by putting other elements into another crystal's structure, with its cell estimated from like compounds, by learned potentials and a fit to DFT's volumes", "left_out_as_compressed": true, "compared_with": "the relaxed cell, which is over 3% larger"}}, "values": {"formation_energy_eV_per_atom": -3.045, "energy_above_hull_meV_per_atom": 0, "cohesive_energy_eV_per_atom": 5.47, "band_gap_eV": 0.54, "gap_is_direct": true, "least_direct_gap_eV": 0.54, "density_g_per_cm3": 9.75, "volume_Å3_per_atom": 16.42, "magnetic_order": "ferrimagnetic", "kind_of_order_is_decided_in_this_method": true, "net_moment_μB_per_formula_unit": 1.0, "dimensions_of_bonding": 3, "is_polar": false, "nearest_neighbours_Å": {"Am–O": 2.13, "Yb–O": 2.21, "Ra–O": 3.07}, "neighbours": {"Ra": "12 O at 3.07 Å [RaO₁₂ cuboctahedron]", "Yb": "6 O at 2.21 Å [YbO₆ octahedron]", "Am": "6 O at 2.13 Å [AmO₆ octahedron]", "O": "1 Am at 2.13 Å, 1 Yb at 2.21 Å and 4 Ra at 3.07 Å"}, "shortest_distances_of_other_pairs_Å": {"Ra–Yb": 3.76, "Ra–Am": 3.76}, "lowest_mixture_of_other_formulas": [{"formula": "Ra3AmO6", "space_group": "P2_1/c", "share_of_atoms": 0.5, "formation_energy_eV_per_atom": -2.661, "structure_is_by_analogy": true}, {"formula": "Yb2O3", "space_group": "Ia-3", "share_of_atoms": 0.25, "formation_energy_eV_per_atom": -3.469, "structure_is_from": "the Materials Project"}, {"formula": "RaAmO3", "space_group": "R-3c", "share_of_atoms": 0.25, "formation_energy_eV_per_atom": -3.024, "structure_is_by_analogy": true}], "energy_above_that_mixture_meV_per_atom": -91}, "notes_on_the_results": {"notes": ["Through its 12 O, Ra shares faces with 6 Ra, 4 Yb and 4 Am, and corners with 12 Ra. Through its 6 O, Yb shares faces with 8 Ra, and corners with 6 Am. Through its 6 O, Am shares faces with 8 Ra, and corners with 6 Yb.", "The formation energy is relative to bcc Ra, fcc Yb, distorted double hcp Am (antiferromagnetic in r²SCAN, unlike the real metal) and O₂ molecules.", "Another structure of this formula, one built by analogy with a form of Ba₂CaUO₆, in space group C2/m, is level with the crystal, and has nearly the same volume.", "The relaxed crystal is itself among the listed phases, one built by analogy with a form of Ba₂NdPuO₆.", "Against the structure on which the magnetic orders were first compared, the lowest one's relaxation strains the crystal by up to 1.4%.", "The starting structure's symmetry leaves electrons in a partly filled degenerate level, so strains that split it were tried too, and led to this state.", "Spin–orbit coupling, which the search of orders leaves out, splits an f shell's levels by itself, so the real crystal may gain nothing by distorting.", "Both edges of the gap belong to the minority spin. Its gap is called direct or indirect in the zone of the magnetic cell, which is twice as large as the crystal's primitive cell and folds its bands. r²SCAN puts the filled 5f levels of americium too high and the empty ones too low, so the real gap may be much wider than r²SCAN's, as it was by 1.5 to 2 eV in our tests of three dioxides.", "Its bands and formation energy have no values with spin–orbit coupling, since the run with it ended with other moments than the run without, which may or may not be the coupling's doing. In r²SCAN their gaps are 0.43 eV with it and 0.55 eV without it, on their own k-mesh."]}, "run_times": {"relaxation_and_ground_state": ["r²SCAN single point, 19 runs (spin-polarised): from 37 s (10 atoms, 5×5×5 k-mesh, light settings) to 6.3 min (20 atoms, 64 k-points, light settings) on 4 vCPUs (Intel Xeon), summing to 39 min.", "r²SCAN single point, 12 runs (20 atoms, spin-polarised): from 50 s (108 k-points) to 7.6 min (64 k-points, light settings) on 16 vCPUs (Intel Xeon), summing to 46 min.", "r²SCAN relaxation, 10 runs (spin-polarised): from 61 s (10 atoms, 6×6×6 k-mesh, 5 steps) to 24 min (20 atoms, 60 k-points, 15 steps) on 16 vCPUs (Intel Xeon), summing to 73 min.", "r²SCAN relaxation (20 atoms, 108 k-points, spin-polarised, 5 steps): 13 min on 32 vCPUs (Intel Xeon).", "r²SCAN single point, with its SCF unconverged (20 atoms, 64 k-points, spin-polarised, light settings): 9.4 min on 4 vCPUs (Intel Xeon).", "r²SCAN relaxation, with its SCF unconverged, 3 runs (20 atoms, spin-polarised): from 2.5 min (60 k-points) to 6.1 min (108 k-points) on 16 vCPUs, summing to 11 min.", "r²SCAN single point with band energies, 4 runs (20 atoms, spin-polarised): from 3.1 min (108 k-points, bands at 35 k-points) to 4.3 min (32 k-points, bands at 12 k-points) on 16 vCPUs (Intel Xeon), summing to 15 min.", "r²SCAN+SOC single point with band energies, 2 runs (20 atoms, 32 k-points): 24 min (with a search for the band edges over many further k-points) and 65 min (bands at 12 k-points) on 16 vCPUs.", "Together these used 73 vCPU-hours."]}}